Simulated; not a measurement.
{"formula": "C12H24MnN6O8", "space_group": "P-1", "property": "magnetocrystalline anisotropy and orbital moments", "method": {"name": "r²SCAN with spin–orbit coupling, in the projected form, by second variation", "program": "dft", "known_error": "On insulators with first-row d³ or high-spin d⁵ ions in our tests, it missed the measured anisotropy by up to 0.35 meV per magnetic atom. On eight of those in the DFT code, second variation missed by up to 0.13 meV, which was half of that crystal's measured value, and gave the wrong sign for one with a tiny anisotropy. r²SCAN has no unique form for spins that can tilt. On 60 random magnets with small cells, in the DFT code but with older PAW data and coarser k-meshes, the spin–orbit part in its multicollinear form, which we trust less, differed from the projected form's by a median of 21%, and had the other sign for 6. In the projected form, second variation came within 10% of self-consistent runs for 56 of the 58 of those that had both."}, "notes": ["These values belong to the calculated collinear order, which may well not be the real one, and another order would have others.", "The anisotropy is for 0 K, and includes the dipolar energy.", "The remaining notes are on the crystal's structure and ground state.", "Without a U, the gap in r²SCAN+rVV10 of a compound with moments on an open d shell can be several times too narrow.", "r²SCAN+rVV10 can choose the wrong magnetic order, or give one to a crystal that really has none."], "caution": "Some of these results are doubtful; see the notes after them.", "values": {"anisotropy_constant_MJ_per_m3": 0.0014, "anisotropy_energy_meV_per_magnetic_atom": 0.0038, "easy_axis": "[1 0.07 −0.07]", "hard_axis": "[0.36 1 −0.27]", "direction_is_clear_of_the_known_error": false, "spin_magnetisation_T": 0.13}, "structure": {"cell": {"a": 6.907, "b": 8.558, "c": 9.054, "alpha": 100.74, "beta": 97.19, "gamma": 117.03}, "sites": [["N", "2i", 0.1004, 0.4894, 0.6643], ["N", "2i", 0.1709, 0.2897, 0.9694], ["N", "2i", 0.2496, 0.6253, 0.9276], ["H", "2i", 0.0439, 0.8543, 0.6581], ["H", "2i", 0.0415, 0.1849, 0.7329], ["H", "2i", 0.016, 0.3743, 0.5736], ["H", "2i", 0.1156, 0.6095, 0.6511], ["H", "2i", 0.2855, 0.8789, 0.648], ["H", "2i", 0.2576, 0.8362, 0.9326], ["H", "2i", 0.3097, 0.425, 0.2037], ["H", "2i", 0.3671, 0.0106, 0.0702], ["H", "2i", 0.3128, 0.136, 0.5553], ["H", "2i", 0.3842, 0.7299, 0.1628], ["H", "2i", 0.3599, 0.3444, 0.5179], ["H", "2i", 0.4166, 0.7085, 0.4588], ["Mn", "1a", 0, 0, 0], ["C", "2i", 0.1193, 0.3064, 0.8299], ["C", "2i", 0.1574, 0.476, 0.8065], ["C", "2i", 0.2688, 0.4409, 0.09], ["C", "2i", 0.3072, 0.6067, 0.0669], ["C", "2i", 0.3348, 0.1396, 0.3254], ["C", "2i", 0.4046, 0.2368, 0.4958], ["O", "2i", 0.1293, 0.8251, 0.5899], ["O", "2i", 0.1537, 0.1195, 0.2472], ["O", "2i", 0.2742, 0.9604, 0.9626], ["O", "2i", 0.451, 0.0788, 0.2676]], "relaxed_in": "r²SCAN+rVV10", "starting_structure": "a measured one from the Crystallography Open Database"}, "ground_state": {"method": "r²SCAN+rVV10", "program": "dft", "energy_above_hull_meV_per_atom": 132, "magnetic_order": "ferromagnetic", "kind_of_order_is_decided_in_this_method": false}, "notes_on_the_results": {"notes": ["Spin–orbit coupling is added to the collinear state by second variation. In r²SCAN the spin moments within atomic spheres are Mn 4.19 μB. Without spin–orbit coupling, and on a rough k-mesh, the gap is about 1.3 eV.", "The easiest direction comes out as [1 0.07 −0.07]. Spins along [0.61 0.66 1] cost 0.0038 meV per magnetic atom more, and along [0.36 1 −0.27], the hardest, 0.0295. The barrier between the first two is K = 0.0014 MJ/m³. K is less than semilocal functionals usually miss by in an insulator, so which direction is easier isn't settled.", "In meV per magnetic atom, the energy along [0.61 0.66 1] less that along [1 0.07 −0.07] is made of −0.0057 from spin–orbit coupling in second variation and +0.0095 from the dipolar fields between the atoms (without a sample's shape). Half the change in each element's spin–orbit energy is N +0.0047, H +0.0000, Mn −0.0042, C −0.0003, O −0.0056. That splits what two elements cause together equally between them, and would add up to the first part if second order were exact.", "Orbital moments projected on orthogonalised (Löwdin) atomic orbitals are all under 0.002 μB.", "The anisotropy field 2|K|/M would be 0.0265 T and the hardness 0.32, but no field, magnetic hardness or energy product is given as a value, since K's sign isn't settled.", "The dipolar part is summed over the spin density of the run without spin–orbit coupling. It leaves out each atom's field on itself, taking an atom to be all the points that lie nearest to it. With touching spheres as the atoms, it would be +0.0058 meV per magnetic atom, in place of +0.0095.", "In its projected form, r²SCAN sees the spin density only along the direction that is being tested, so a tilt of the spins away from that direction has no exchange field.", "The finest k-mesh has 192 points, with a smearing of 0.05 eV. The directions are compared by their free energies at that smearing. The PAW data and the cutoff, of 594 eV, are the defaults of the DFT code.", "The remaining notes are on the crystal's structure and ground state.", "Its volume ends 8% smaller than in the measured structure from which it began. The calculation leaves out thermal and zero-point expansion.", "The magnetic order is undecided, since the lowest states are too close to rank with confidence.", "The gap depends on the order: in r²SCAN+rVV10 and on the same k-points, another state, with opposed spins and no net moment, has a gap that is 0.17 eV wider."]}, "run_times": {"this_property": ["r²SCAN single point (51 atoms, 24 k-points, spin-polarised): 42 s on 4 vCPUs (Intel Xeon).", "NumPy and SciPy, dipolar sum over the spin density: 75 s on 4 vCPUs (Intel Xeon).", "r²SCAN single point with force-theorem magnetic anisotropy, continued from the converged state, 2 runs (51 atoms, 24 k-points, spin-polarised): 1.9 min and 5.6 min (192-point k-mesh for the non-self-consistent bands) on 4 vCPUs (Intel Xeon).", "Together these used 38 vCPU-minutes."]}}